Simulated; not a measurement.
{"formula": "WCo3", "space_group": "I4/mmm", "property": "altermagnetism and spin splitting", "method": {"name": "r²SCAN", "program": "dft", "known_error": "Its classing of a given order agreed with a second analysis for all 137 antiferromagnets in our tests, so it is as sure as the calculated order and structure."}, "notes": ["The values leave out spin–orbit coupling.", "The remaining notes are on the crystal's structure and ground state.", "r²SCAN puts the magnetic metals Cr, Fe and Co too low in energy beside many of their compounds, so one that has been made can seem unstable, most of all where that element is among its competing phases.", "r²SCAN can give a metal moments that are too large, or that the real one lacks, and can choose the wrong order."], "structure": {"cell": {"a": 3.592, "c": 14.222}, "sites": [["W", "4e", 0, 0, 0.1262], ["Co", "4c", 0, 0.5, 0], ["Co", "4d", 0, 0.5, 0.25], ["Co", "4e", 0, 0, 0.3779]], "relaxed_in": "r²SCAN", "starting_structure": "a calculated one from the Alexandria database"}, "values": {"is_altermagnet": false, "largest_spin_moment_within_a_sphere_μB": 1.3}, "ground_state": {"method": "r²SCAN", "program": "dft", "energy_above_hull_meV_per_atom": 140, "magnetic_order": "antiferromagnetic"}, "notes_on_the_results": {"notes": ["In the calculated order, spins are parallel out to 2.56 Å, and opposed in all of the Co3–Co3 pairs at 3.47 Å and in none of the Co2–Co2 pairs at 3.59 Å. An element's sites are numbered as they come in the structure. The real crystal's pattern can be another.", "It isn't an altermagnet, since a translation takes one spin's atoms to the other's, which makes the two spins' bands the same at every k-point. None of the orders that were searched is one.", "The remaining notes are on the crystal's structure and ground state.", "Another structure of this formula, a measured one (COD 1524836) in space group P6_3/mmc, lies 52 meV per atom below the crystal."]}}